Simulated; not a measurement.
{"formula": "ScIr5Al4", "space_group": "P4/mmm", "property": "plasma frequency and Fermi velocity", "method": {"name": "r²SCAN", "program": "The DFT code and BoltzTraP2 26.3.1", "known_error": "In our tests on 28 metals, its plasma frequencies missed the measured ones by 13% in the median and were mostly too high, most of all in the magnets Fe and FeSn, at 1.7 and 2.6 times the measured."}, "notes": ["BoltzTraP2 interpolated the bands from 2277 irreducible k-points. The sums over the Fermi surface are at 300 K, without spin–orbit coupling. The plasma frequency is Drude's, unscreened. All electrons are taken to have one mean free path λ, which isn't calculated. Correlations that make electrons heavier are left out."], "structure": {"cell": {"a": 2.981, "c": 15.838}, "sites": [["Sc", "1a", 0, 0, 0], ["Ir", "1d", 0.5, 0.5, 0.5], ["Ir", "2h", 0.5, 0.5, 0.1196], ["Ir", "2h", 0.5, 0.5, 0.3111], ["Al", "2g", 0, 0, 0.2099], ["Al", "2g", 0, 0, 0.4039]], "relaxed_in": "r²SCAN", "starting_structure": "a calculated one from the Alexandria database"}, "values": {"plasma_frequency_eV": 5.04, "rms_fermi_velocity_1e5_m_per_s": 6.84, "resistivity_times_mean_free_path_1e-16_ohm_m2": 16.4, "lowest_plasma_frequency_eV": 4.35, "highest_plasma_frequency_eV": 5.36, "resistivity_times_mean_free_path_along_best_axis_1e-16_ohm_m2": 14.6, "resistivity_times_mean_free_path_along_worst_axis_1e-16_ohm_m2": 21.8}, "ground_state": {"method": "r²SCAN", "program": "dft", "energy_above_hull_meV_per_atom": 12, "magnetic_order": "none"}, "notes_on_the_results": {"notes": ["The plasma frequency is 5.36 eV in the ab plane and 4.35 along c, with a root mean square of 5.04. On their own k-mesh, these sums have 0.29 states per eV and atom at the Fermi level.", "The resistivity times λ is 14.6 × 10⁻¹⁶ Ω m² in the ab plane and 21.8 along c, with a harmonic mean of 16.4."]}, "run_times": {"this_property": ["r²SCAN single point with band energies (10 atoms, 507 k-points, bands at 63 k-points): 16 s on 4 vCPUs (Intel Xeon).", "r²SCAN single point with band energies, 9 runs (10 atoms, 507 k-points): from 9 s (bands at 156 k-points) to 26 s (bands at 1,138 k-points) on 16 vCPUs (AMD EPYC), summing to 2.2 min.", "BoltzTraP2, band interpolation and Boltzmann transport, 5 runs (10 atoms): from 14 s (8 bands, 63 irreducible k-points) to 58 s (10 bands, 2,277 irreducible k-points) on 4 vCPUs (AMD EPYC), summing to 2.1 min.", "Together these used 45 vCPU-minutes."]}}